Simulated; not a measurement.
{"formula": "V2RuIr", "space_group": "P2_1/m", "property": "magnetic moments under pressure", "method": {"name": "r²SCAN, from cells of slightly less and more volume with the shape and atoms relaxed, at 0 K", "program": "dft", "known_error": "In our tests of r²SCAN on three strongly magnetic metals, the net moment's fall with pressure was within 12% of the measured one in two of them, but three times too small in YFe₂, and in 29 crystals whose d ln m/d ln V was 1 or more, another meta-GGA found no magnetic order in half, and typically differed by a factor of two in the rest."}, "notes": ["The values leave out spin–orbit coupling.", "The remaining notes are on the crystal's structure and ground state.", "r²SCAN can give a metal moments that are too large, or that the real one lacks, and can choose the wrong order."], "caution": "The crystal's structure or ground state is in some doubt; see the notes after the results.", "values": {"log_moment_slope_with_log_volume": 8.67, "hydrostatic_bulk_modulus_GPa": 266}, "structure": {"cell": {"a": 5.171, "b": 4.105, "c": 5.18, "beta": 98.83}, "sites": [["V", "2e", 0.0929, 0.25, 0.4034], ["V", "2e", 0.6484, 0.25, 0.8288], ["Ru", "2e", 0.6005, 0.25, 0.3459], ["Ir", "2e", 0.1575, 0.25, 0.9088]], "relaxed_in": "r²SCAN", "starting_structure": "a calculated one from the Alexandria database"}, "ground_state": {"method": "r²SCAN", "program": "dft", "energy_above_hull_meV_per_atom": 19, "magnetic_order": "ferromagnetic", "kind_of_order_is_decided_in_this_method": false}, "notes_on_the_results": {"notes": ["With 2% less and more volume (steps of 0.02 in ln V), and the shape and atoms relaxed, in the same magnetic order, the pressure changes by +5.58 and −5.06 GPa, which is a bulk modulus of 266 GPa. Each 1% of volume changes a by 0.33%, b by 0.40% and c by 0.27%, and the angles too.", "The integral of the spin density's size, which is 0.18 μB per atom, changes by −16.42% when squeezed and by +18.25% when stretched, so d ln m/d ln V is 8.67. The net moment changes by −0.071 and +0.074 μB per formula unit.", "The remaining notes are on the crystal's structure and ground state.", "The magnetic order is undecided, since the lowest states are too close to rank with confidence."]}, "run_times": {"this_property": ["r²SCAN relaxation in a fixed cell, 9 runs (8 atoms, 768 k-points, spin-polarised): from 30 s (4 steps) to 1.9 min (5 steps) on 16 vCPUs, summing to 12 min."]}}